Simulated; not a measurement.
{"formula": "Mg3WO6", "space_group": "R-3", "property": "phonon spectrum", "method": {"name": "harmonic phonons by finite displacements in r²SCAN", "program": "The DFT code for the forces and phonopy 4.13 for the interpolation, with our own scripts for the force constants and sums", "known_error": "In our tests of r²SCAN on insulators without moments, the highest optical frequency at Γ, without any longitudinal shift, was typically 1.3% from the measured one (91 crystals) and the entropy at 298 K 1.2% (62), with nine in ten within about 6 and 4%, but one soft polar mode was 30% too low."}, "notes": ["The force constants are from frozen waves at 4 distinct wavevectors, on a superlattice that is at least 12 Å across.", "The LO–TO splitting is from Born charges and ε∞ found by perturbation theory with r²SCAN.", "The sums over the modes are given whether or not the crystal survives to each temperature, and leave out anharmonicity and thermal expansion.", "An instability between the calculated wavevectors could be missed, as could a weak one to a uniform strain.", "The Debye temperature is that of a Debye spectrum with the same mean frequency, and can lie far from the usual one, which rests on the sound waves.", "The dispersion's lines are in the reciprocal axes of the conventional cell, and run from Γ up to the wave that doubles the primitive cell. A point with * is interpolated, which is least sure for the lowest branches, and can make a real mode imaginary. At ζ = 0 the longitudinal modes have their shift for that direction.", "Wavevectors q are in the reciprocal axes of the conventional cell.", "The values leave out spin–orbit coupling.", "The remaining notes are on the crystal's structure and ground state.", "In a wide-gap oxide of Ti, V, Nb, Ta, Mo or W, the gap in r²SCAN is typically 0 to 15% below the measured edge of absorption, by our tests.", "With spin–orbit coupling a gap in r²SCAN is usually too narrow, so it needn't be nearer the real one than the gap without."], "structure": {"cell": {"a": 8.619, "c": 10.155}, "sites": [["Mg", "18f", 0.0423, 0.2698, 0.2075], ["W", "3a", 0, 0, 0], ["W", "3b", 0, 0, 0.5], ["O", "18f", 0.0211, 0.1862, 0.8859], ["O", "18f", 0.0248, 0.1979, 0.3974]], "relaxed_in": "r²SCAN", "starting_structure": "a calculated one from the Alexandria database"}, "values": {"has_imaginary_modes": false, "highest_frequency_cm-1": 864, "optical_frequencies_at_gamma_cm-1": [100, 100, 113, 176, 176, 201, 201, 208, 225, 225, 233, 241, 241, 256, 262, 273, 273, 274, 276, 277, 277, 279, 323, 323, 323, 337, 337, 350, 350, 358, 371, 371, 372, 379, 397, 397, 451, 451, 460, 460, 468, 477, 497, 507, 507, 573, 614, 614, 655, 655, 670, 687, 687, 741, 741, 853, 860], "frequencies_at_zone_boundary_cm-1": {"q = (0, 1/2, 1)": [70, 87, 93, 105, 133, 145, 162, 182, 194, 203, 212, 216, 220, 227, 239, 248, 249, 251, 255, 265, 272, 288, 291, 298, 303, 314, 316, 328, 336, 344, 346, 358, 365, 372, 378, 380, 388, 414, 428, 439, 442, 449, 471, 486, 489, 494, 499, 520, 596, 627, 640, 654, 672, 690, 720, 733, 766, 778, 853, 862], "q = (1/2, 0, 1/2)": [78, 82, 84, 87, 126, 137, 183, 192, 192, 197, 211, 217, 224, 224, 234, 242, 253, 258, 260, 272, 277, 287, 287, 296, 297, 310, 317, 326, 335, 339, 340, 349, 366, 372, 375, 391, 406, 416, 417, 434, 460, 466, 468, 478, 480, 498, 509, 509, 593, 620, 639, 649, 666, 680, 718, 721, 776, 782, 853, 861], "q = (0, 0, 3/2)": [90, 106, 106, 121, 121, 125, 166, 167, 167, 173, 173, 212, 242, 242, 252, 260, 261, 261, 277, 277, 287, 287, 288, 320, 320, 325, 325, 336, 340, 351, 351, 352, 355, 355, 375, 392, 403, 403, 411, 411, 429, 434, 476, 494, 494, 497, 497, 505, 625, 625, 643, 643, 699, 733, 733, 740, 747, 747, 852, 863]}, "dispersion_cm-1": {"(ζ, 0, 0)": {"ζ = 0": [0, 0, 0, 100, 105, 113, 176, 180, 201, 201, 208, 225, 233, 241, 241, 256, 262, 268, 273, 273, 274, 276, 277, 279, 308, 323, 323, 326, 337, 350, 350, 350, 358, 371, 371, 372, 379, 397, 443, 451, 460, 460, 468, 477, 497, 498, 507, 507, 573, 614, 654, 655, 670, 687, 687, 741, 741, 801, 853, 860], "ζ = 3/4*": [82, 85, 98, 107, 124, 131, 176, 182, 183, 191, 202, 212, 222, 232, 237, 246, 256, 259, 264, 269, 279, 288, 290, 305, 307, 312, 330, 331, 334, 336, 349, 355, 364, 373, 378, 389, 401, 410, 416, 425, 436, 454, 475, 481, 488, 495, 504, 511, 611, 619, 637, 647, 669, 695, 725, 734, 769, 774, 852, 861], "ζ = 3/2": [70, 87, 93, 105, 133, 145, 162, 182, 194, 203, 212, 216, 220, 227, 239, 248, 249, 251, 255, 265, 272, 288, 291, 298, 303, 314, 316, 328, 336, 344, 346, 358, 365, 372, 378, 380, 388, 414, 428, 439, 442, 449, 471, 486, 489, 494, 499, 520, 596, 627, 640, 654, 672, 690, 720, 733, 766, 778, 853, 862]}, "(ζ, ζ, 0)": {"ζ = 0": [0, 0, 0, 100, 105, 113, 176, 180, 201, 201, 208, 225, 233, 241, 241, 256, 262, 268, 273, 273, 274, 276, 277, 279, 308, 323, 323, 326, 337, 350, 350, 350, 358, 371, 371, 372, 379, 397, 443, 451, 460, 460, 468, 477, 497, 498, 507, 507, 573, 614, 654, 655, 670, 687, 687, 741, 741, 801, 853, 860], "ζ = 1/3*": [74, 80, 87, 103, 129, 134, 173, 182, 195, 203, 206, 210, 226, 230, 236, 241, 248, 257, 265, 267, 270, 288, 294, 301, 307, 309, 317, 319, 334, 344, 349, 356, 363, 373, 377, 381, 396, 407, 422, 435, 451, 468, 473, 477, 487, 493, 502, 516, 595, 625, 639, 654, 672, 685, 711, 737, 760, 785, 853, 861], "ζ = 1/2": [70, 87, 93, 105, 133, 145, 162, 182, 194, 203, 212, 216, 220, 227, 239, 248, 249, 251, 255, 265, 272, 288, 291, 298, 303, 314, 316, 328, 336, 344, 346, 358, 365, 372, 378, 380, 388, 414, 428, 439, 442, 449, 471, 486, 489, 494, 499, 520, 596, 627, 640, 654, 672, 690, 720, 733, 766, 778, 853, 862]}, "(0, 0, ζ)": {"ζ = 0": [0, 0, 0, 100, 100, 114, 176, 176, 201, 201, 225, 225, 232, 241, 241, 244, 256, 262, 273, 273, 276, 277, 277, 279, 279, 323, 323, 323, 337, 337, 350, 350, 371, 371, 372, 378, 397, 397, 450, 451, 451, 460, 460, 468, 477, 500, 507, 507, 614, 614, 615, 655, 655, 687, 687, 741, 741, 818, 853, 860], "ζ = 3/4*": [75, 75, 95, 116, 116, 117, 188, 188, 200, 200, 204, 221, 221, 224, 233, 237, 245, 245, 264, 264, 277, 277, 282, 308, 314, 314, 334, 334, 336, 346, 346, 349, 365, 381, 381, 393, 393, 395, 434, 434, 434, 451, 472, 472, 481, 505, 505, 508, 612, 612, 634, 647, 647, 702, 702, 754, 754, 788, 851, 863], "ζ = 3/2": [90, 106, 106, 121, 121, 125, 166, 167, 167, 173, 173, 212, 242, 242, 252, 260, 261, 261, 277, 277, 287, 287, 288, 320, 320, 325, 325, 336, 340, 351, 351, 352, 355, 355, 375, 392, 403, 403, 411, 411, 429, 434, 476, 494, 494, 497, 497, 505, 625, 625, 643, 643, 699, 733, 733, 740, 747, 747, 852, 863]}}, "density_of_states": {"bin_width_cm-1": 50, "percent_of_modes": [0, 5, 5, 6, 11, 12, 12, 10, 6, 9, 3, 1, 5, 4, 4, 3, 0, 3]}, "mean_frequency_cm-1": 386, "mean_frequency_by_element_cm-1": {"Mg": 308, "W": 187, "O": 458}, "debye_temperature_of_the_mean_frequency_K": 740, "widest_gap_cm-1": 53, "branch_groups": [{"branches": 6, "range_cm-1": [0, 145], "kinetic_energy_percent": {"W": 70, "O": 16, "Mg": 14}}, {"branches": 42, "range_cm-1": [162, 520], "kinetic_energy_percent": {"O": 56, "Mg": 40}}, {"branches": 10, "range_cm-1": [573, 818], "kinetic_energy_percent": {"O": 94}}, {"branches": 2, "range_cm-1": [850, 864], "kinetic_energy_percent": {"O": 97}}], "zero_point_energy_meV_per_atom": 71.7, "vibrational_free_energy_meV_per_atom": {"50 K": 72, "100 K": 71, "200 K": 63, "298 K": 49, "600 K": -29, "1000 K": -187}, "vibrational_entropy_J_per_K_mol_atoms": {"50 K": 0.8, "100 K": 3.4, "200 K": 10.5, "298 K": 17.1, "600 K": 31.8, "1000 K": 43.8}, "isochoric_heat_capacity_J_per_K_mol_atoms": {"50 K": 1.8, "100 K": 6.4, "200 K": 14.3, "298 K": 18.5, "600 K": 22.9, "1000 K": 24.2}, "isochoric_specific_heat_at_298_K_J_per_g_K": 0.525, "mean_on_site_force_constant_N_per_m": {"Mg": 152, "W": 662, "O": 237}, "rms_displacement_along_one_axis_at_298_K_Å": {"Mg": 0.078, "W": 0.061, "O": 0.079}, "rms_displacement_along_one_axis_at_0_K_Å": {"Mg": 0.051, "W": 0.028, "O": 0.055}, "rms_displacement_by_axis_at_298_K_Å": {"Mg": {"c": 0.078, "perpendicular to c": 0.078}, "W": {"c": 0.062, "perpendicular to c": 0.06}, "O": {"c": 0.08, "perpendicular to c": 0.078}}}, "ground_state": {"method": "r²SCAN", "program": "dft", "energy_above_hull_meV_per_atom": 33, "magnetic_order": "none"}, "notes_on_the_results": {"notes": ["The optical frequencies at Γ are without the shift of the longitudinal modes, which takes none above the highest.", "The zone's boundary is listed only where a wave doubles the cell. The softest mode there has 72% of its kinetic energy on W, 16% on Mg and 12% on O. W moves furthest."]}, "run_times": {"this_property": ["r²SCAN single point, 23 runs (20 atoms, 4×4×4 k-mesh): 13 to 34 s each on 4 vCPUs (AMD EPYC), summing to 10 min.", "r²SCAN single point, 73 runs (40 atoms, 32 k-points): 15 to 24 s each on 16 vCPUs (AMD EPYC), summing to 23 min.", "r²SCAN DFPT permittivity and Born charges with their ground state (20 atoms, 54 k-points, further k-points of its own for the field's response): 14 s on 16 vCPUs (AMD EPYC).", "phonopy, phonon spectrum and thermal properties from given force constants (20 atoms): 5 s on 4 vCPUs (AMD EPYC).", "phonopy, phonon density of states from given force constants (20 atoms): 2 s on 4 vCPUs (AMD EPYC).", "phonopy, phonon dispersion from given force constants (20 atoms): 1 s on 4 vCPUs (AMD EPYC).", "Together these used 6.8 vCPU-hours."]}}